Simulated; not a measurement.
{"formula": "Cu2InAlSe4", "space_group": "I-4", "property": "surface energy and band edges", "of": {"face": "(1 0 1)", "terminations": ["Se, with In at 0.67 Å, Se at 1.35 Å and Al at 1.94 Å beneath it as cut", "Cu, with Se at 0.76 Å beneath it as cut"]}, "method": {"name": "r²SCAN on a slab, with HSE06 for the band edges that are marked so", "program": "dft", "known_error": "In our tests on ten faces, ionisation energies were on average 0.4 eV off in HSE06 and 0.8 in r²SCAN, and up to 1.1 and 1.7 too low (MgO), and seven faces' affinities 0.3 and 0.4 eV off on average, and up to 0.9 and 1.2; the surface energy is untested."}, "notes": ["The cut breaks 8.3 Cu–Se (2.42 to 2.43 Å) and 2.8 In–Se (2.61 Å) bonds per nm², for the two new faces together.", "The slab's two sides differ, so its energy and stress are their means, and any pair of numbers is in the order of the terminations.", "The slab is bare and stoichiometric. A learned potential (PET-OMat) chose its cut and starting positions, from which r²SCAN relaxed it, with its middle held. A reconstruction may have been missed.", "The remaining notes are on the crystal's structure and ground state.", "r²SCAN puts Cu's and Ag's filled d levels too high, so such a compound's gap is typically 0.6 to 1.1 eV too narrow, and can close."], "caution": "Some of these results are doubtful; see the notes after them.", "values": {"mean_surface_energy_J_per_m2": 0.43, "ionisation_energy_eV": [5.25, 5.18], "electron_affinity_eV": [4.56, 4.49], "ionisation_energy_hse06_eV": [5.82, 5.79], "electron_affinity_hse06_eV": [4.35, 4.32], "mean_tensile_surface_stress_averaged_over_directions_N_per_m": 0.1, "outer_atoms_move_out_from_slab_middle_A": [{"Se": 0.0}, {"Cu": -1.05}]}, "structure": {"cell": {"a": 5.697, "c": 11.364}, "sites": [["Cu", "2a", 0, 0, 0], ["Cu", "2c", 0, 0.5, 0.25], ["In", "2b", 0, 0, 0.5], ["Al", "2d", 0, 0.5, 0.75], ["Se", "8g", 0.2337, 0.2368, 0.8681]], "relaxed_in": "r²SCAN", "starting_structure": "a calculated one from the Materials Project", "slab": {"atoms": 32, "thickness_A": 20.4, "surface_cell": {"a": 5.7, "b": 6.97, "gamma": 114.1}}}, "ground_state": {"method": "r²SCAN", "program": "dft", "energy_above_hull_meV_per_atom": 4, "magnetic_order": "none"}, "notes_on_the_results": {"notes": ["Relaxing moves Cu atoms by up to 1.2 Å, so the values are of a face that has rearranged, and may no longer end as it was cut.", "Another cut of this face gives 0.46 J/m², as the mean of its two sides."]}, "run_times": {"this_property": ["The learned potential PET-OMat, first guess at the structure, which DFT may not use (8 atoms): 10 s on 4 vCPUs (AMD EPYC).", "The learned potential PET-OMat, screening and relaxations of candidate slabs, 4 runs (at most 128 atoms): from 56 s (1 face) to 6.5 min (14 faces) on 16 vCPUs (AMD EPYC), summing to 11 min.", "r²SCAN single point, 22 runs: from 21 s (48 atoms, 3 k-points, cell with vacuum) to 17 min (144 atoms, 20 k-points, cell with vacuum) on 16 vCPUs (AMD EPYC), summing to 53 min.", "r²SCAN single point, 7 runs: from 28 s (8 atoms, 225 k-points) to 57 s (24 atoms, 9 k-points, cell with vacuum) on 4 vCPUs (AMD EPYC), summing to 5.1 min.", "r²SCAN relaxation in a fixed cell, 8 runs (cell with vacuum): from 39 s (32 atoms, 16 k-points, 4 steps) to 2.5 min (72 atoms, 8 k-points, 6 steps) on 16 vCPUs (AMD EPYC), summing to 10 min.", "r²SCAN single point with band energies, 4 runs (cell with vacuum): from 1.7 min (32 atoms, 25 k-points, bands at 29 k-points) to 7.3 min (72 atoms, 10 k-points, bands at 22 k-points) on 16 vCPUs (AMD EPYC), summing to 13 min.", "r²SCAN single point with band energies, 2 runs (8 atoms, bands at 1 k-point): 11 s (75 k-points) and 13 s (5×5×5 k-mesh) on 4 vCPUs (AMD EPYC).", "HSE06 single point (8 atoms, 75 k-points): 17 s on 16 vCPUs (AMD EPYC).", "HSE06 single point, 4 runs (cell with vacuum): from 8.5 min (24 atoms, 9 k-points) to 27 min (48 atoms, 3 k-points) on 16 vCPUs (AMD EPYC), summing to 63 min.", "Together these used 40 vCPU-hours.", "These runs were for 6 cuts of its faces together."]}}